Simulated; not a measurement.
{"what": "Modifying a surface, as before an etch: N replaced by 3 Cl, on bare AlN(10-10)", "coverage": "1 exchange in the cell, which is 1.1 per nm², or 1/6 for each (1×1) cell of the unreconstructed face", "series": "The coverage changes, through 1, 2, 3 and 4 in the cell.", "method": "Plane-wave PAW DFT in our DFT code, with a smooth cutoff centred on 570 eV, a Γ-centred 2×2 mesh, a dipole correction, and Gaussian smearing of 0.02 eV, extrapolated to zero. Slabs and gases were relaxed in r²SCAN+rVV10. RPBE, rev-vdW-DF2 and HSE06 are single points on the r²SCAN+rVV10 structures and lattice, and of those only rev-vdW-DF2 has dispersion. The cell keeps the untreated lattice, so a modified layer can be strained. Energies have no zero-point, thermal or spin–orbit terms, and none is a barrier. Each slab's energy had a search for lower electronic states, spin-polarised ones included (a lighter one in HSE06). Each gas is the lowest of a few shapes, in each functional's own lowest spin, which needn't be the measured ground state.", "starting_surface": "Al₄₈N₄₈, over 92.6 Å². The slab was cut from the bulk crystal, with 4 bilayers and a bare, relaxed back. The lowest 2 are held.", "search": "Basin hopping with short anneals, on the learned potentials PET-MAD-XS and PET-MAD-S (1.6), which have no spin, tried 5,318 structures, with the added atoms on the surface, in its bonds and beneath it. The lowest structures on like materials and with other added elements were also tried here, first on a learned potential. The surface's own atoms could move, but none was added or lost beyond the exchange, which fixes only the net composition. A structure didn't count if a molecule had come off, if two like added atoms had bonded, if one lay among the held atoms, or if it stood over 6 Å above the starting top. DFT calculated 16 of them and relaxed 7, with PET-MAD-S choosing the optimiser's steps. The lowest in this cell needn't be the real surface's form, nor one that it can reach.", "known_errors": "This surface's values haven't been checked against measurements. On elemental metals, r²SCAN+rVV10 overbound 14 measured adatoms by a mean 12% of their bonds (0.41 eV), and RPBE erred by 5%. Against nine measured enthalpies of reactions among main-group gases, the bare electronic energies were off by a mean 2% (0.16 eV) in r²SCAN+rVV10, 8% in RPBE, 5% in rev-vdW-DF2 and 2% in HSE06. Against four of tungsten's fluorides, which also lack spin–orbit coupling, r²SCAN+rVV10 overbound by a mean 7% (0.9 eV). Removal energies haven't been checked against measurements, and aren't etch rates. They can jump by several eV between coverages, with how well the hole heals. Of about 1,600 whose remaining atoms another calculation also reached, a fifth were over 10% lower with the rest in its lowest known form. RPBE's removal energies can be far below the others'. In one test each on Si, TiN and HfO₂, relaxing the slabs in RPBE at its own volume raised them by 1, 5 and 19% (up to 0.65 eV), which closed under a fifth of that difference. A second search, twice as hard and from another seed, ended over 0.05 eV a cell above or below the first in 3 of 78 plain overlayers, and in 33 of 76 rebuilt layers. Those 33 differed by a median 3% of the mean reaction energy (0.04 eV), and four by over 10%. On the same structures and one k-point, VASP differed from our DFT code by a mean 0.7% in both 173 reaction energies (0.01 eV) and 100 removal energies (0.03 eV).", "lowest_structure_in_r²SCAN+rVV10": "The added atoms lie on the surface, and break none of its back bonds. New bonds among the surface's own atoms: 1 Al–N.", "reaction_energies_eV (negative is downhill)": [{"reaction": "N(surface) + 3 HCl(g) → 3 Cl(surface) + NH₃(g)", "mean_from_the_starting_surface": {"r²SCAN+rVV10": -5.47, "RPBE": -4.29, "rev-vdW-DF2": -4.99, "HSE06": -5.01}, "methods_on_its_sign": "they agree"}, {"reaction": "N(surface) + 3/2 Cl₂(g) → 3 Cl(surface) + 1/2 N₂(g)", "mean_from_the_starting_surface": {"r²SCAN+rVV10": -7.35, "RPBE": -6.2, "rev-vdW-DF2": -6.73, "HSE06": -6.84}, "methods_on_its_sign": "they agree"}], "taking_off_an_atom": {"about": "The energy to take one atom of the surface into the gas, alone or with ligands from within 5 Å. PET-MAD-S ranked up to 12 unlike atoms that have enough within that reach, mostly with only their own and the nearest others, and DFT relaxed what the easiest of those left behind. That had no further search, so each value is an upper bound on its reaction's energy in this cell. A lone atom was taken from a modified site. Bonds and moves are net changes, since a like atom can drop into the hole. Only these products were tried.", "from_this_surface": [{"leaves_as": "AlCl₃(g)", "its_unpaired_electrons_in_r²SCAN+rVV10": 0, "energy_eV": {"r²SCAN+rVV10": 7.48, "RPBE": 5.38, "rev-vdW-DF2": 6.83, "HSE06": 6.72}, "methods_on_the_sign": "they agree", "bonds_cut": {"Al–N": 3, "Al–Cl": 3}, "its_ligands": "It had 1 of its 3 ligands, and took 2 from other atoms.", "atoms_tried": 4, "largest_move_of_the_rest_Å": 0.34}]}, "the_modified_layer": {"about": "All in r²SCAN+rVV10, as means over each group. For the surface's own atoms, two numbers are the values before and after the modification. Bonds are judged by distance. A back bond joins two of the starting surface's atoms, other than H and terminal groups, and counts as broken once it's 25% longer or another atom has gone into it. ICOHP (more negative for a stronger covalent bond, and not a bond energy) and the bond order ICOBI come from our DFT code's own, still provisional projection, and compare only between bonds of the same elements. Bader's charges are left out where their basins are in doubt. Löwdin's depend on the projection, and show only trends.", "added_atoms": [{"atoms": "2 Cl, bonded to 1 Al", "height_over_those_Å": 2.09, "Bader_charge_e": -0.84, "Löwdin_charge_e": -0.31, "Cl–Al": {"length_Å": 2.125, "ICOHP_eV": -7.37, "ICOBI": 0.86}}, {"atoms": "1 Cl, bonded to 2 Al", "height_over_those_Å": 1.31, "Bader_charge_e": -0.89, "Löwdin_charge_e": -0.05, "Cl–Al": {"length_Å": 2.232, "ICOHP_eV": -5.1, "ICOBI": 0.54}}], "lowest_and_highest_added_atom_over_the_starting_top_Å": [0.47, 2.32], "mean_distance_to_the_nearest_like_added_atom_Å": {"Cl": 3.23}, "the_surface's_atoms": [{"atoms": "4 Al, bonded to 1 Cl of the added atoms", "rise_Å": 0.14, "Bader_charge_e": [2.47, 2.49], "change_of_Löwdin_charge_e": -0.09, "back_bonds_an_atom": {"before": 3.5, "kept": 2.8, "lost_in_the_exchange": 0.8, "new": {"N": 0.2}}, "kept_back_bonds": {"to": "N", "length_Å": [1.861, 1.877], "ICOHP_eV": [-5.81, -5.59], "ICOBI": [0.653, 0.62]}}], "broken_back_bonds_in_the_cell": 0}, "levels_eV": {"about": "The edges are the highest filled and lowest empty levels on the mesh, from the vacuum over the top face. The whole slab's are often states of its untreated back, so the upper half's take only levels with a third or more of their weight above about the starting slab's middle, and can jump by 1 eV or more as a level crosses that share. They are a thin slab's, which may be surface states, and aren't the bulk's ionisation energy or electron affinity.", "edges": {"r²SCAN+rVV10": {"before": {"whole_slab": [-5.83, -2.68], "upper_half": [-5.83, -2.68]}, "after": {"whole_slab": [-7.16, -3.97], "upper_half": [-7.16, -3.42]}}, "HSE06": {"before": {"whole_slab": [-6.3, -2.43], "upper_half": [-6.3, -2.43]}, "after": {"whole_slab": [-7.71, -3.79], "upper_half": [-7.71, -3.21]}}}, "rise_of_the_vacuum_level_over_the_held_atoms'_potential": {"r²SCAN+rVV10": 1.39, "RPBE": 1.38, "rev-vdW-DF2": 1.31, "HSE06": 1.47}}, "other_structures": {"others_that_r²SCAN+rVV10_relaxed_to_within_0.01_to_0.2_eV_a_cell": 1, "some_with_other_sites_or_bonds (which needn't be the next lowest)": [{"r²SCAN+rVV10_energy_above_this_one_eV_a_cell": 0.06, "added_atoms": "2 Cl bonded to 2 Al; 1 Cl bonded to 1 Al. Broken bonds of the surface's own: 0. New ones: 1."}, {"r²SCAN+rVV10_energy_above_this_one_eV_a_cell": 1.39, "added_atoms": "2 Cl bonded to 2 Al; 1 Cl bonded to 1 Al. Broken bonds of the surface's own: 4. New ones: 5."}]}, "structure": {"about": "Relaxed in r²SCAN+rVV10, in Cartesian Å, and without its 48 deepest atoms.", "cell": [[10.556, 0.0, 0.0], [-4.685, 8.773, 0.0], [0.0, 0.0, 28.0]], "added": ["Cl 0.91 8.17 13.17", "Cl 3.03 4.21 13.04", "Cl 4.37 1.70 11.33"], "others": ["Al 1.05 7.91 11.07", "Al 2.82 4.61 10.96", "N 1.64 0.19 10.85", "N 7.14 3.13 10.85", "N -0.68 4.56 10.84", "N 4.80 7.49 10.84", "Al 5.62 5.95 10.70", "Al 0.15 3.03 10.70", "Al -2.17 7.43 10.70", "Al 7.93 1.55 10.70", "N 1.95 6.23 10.69", "Al -2.32 4.37 10.10", "Al 5.87 8.75 10.10", "N -3.22 6.05 10.05", "N 9.66 1.65 10.05", "N 6.95 0.17 10.04", "N -0.48 7.47 10.04", "N 1.86 3.20 10.03", "N 4.52 4.62 10.03", "Al 5.56 3.06 10.02", "Al 2.58 1.47 10.02", "Al 0.33 5.75 9.95", "Al 3.25 7.31 9.95", "N 5.73 2.41 8.25", "N 3.02 0.97 8.25", "Al -0.76 8.06 8.25", "Al 6.62 0.73 8.25", "N 8.48 3.88 8.21", "N -4.41 8.27 8.21", "Al -3.52 6.60 8.20", "Al -1.18 2.21 8.20", "Al 1.57 3.68 8.19", "Al 4.29 5.13 8.19", "N 0.66 5.32 8.14", "N 3.43 6.80 8.14", "Al 6.85 3.66 7.34", "Al 1.37 0.73 7.34", "Al 4.10 2.20 7.34", "N 8.27 0.96 7.34", "N -1.87 6.82 7.34", "N 5.95 5.33 7.33", "N 0.48 2.40 7.33", "N 0.86 8.27 7.33", "Al 1.76 6.59 7.33", "Al -1.00 5.13 7.32", "Al 4.51 8.07 7.32", "N 3.21 3.87 7.31"]}, "run_times": ["r²SCAN+rVV10 relaxation of the starting surface in our DFT code, with other functionals' single points (96 atoms): 544 s on 16 vCPUs (Intel Xeon).", "r²SCAN+rVV10 relaxations of a gas in our DFT code, with other functionals' single points, 5 runs (2 to 4 atoms): 56 to 291 s each on 8 vCPUs (AMD EPYC).", "relaxations with the treatment undone, on the learned potential PET-MAD-S (1.6): 189 s on 16 vCPUs (Intel Xeon).", "HSE06 single points in our DFT code, from r²SCAN+rVV10's states, 2 runs (96 to 98 atoms): 525 to 791 s each on 32 vCPUs (AMD EPYC 9755).", "basin hopping on the learned potentials PET-MAD-XS and PET-MAD-S (1.6), 2 runs (98 atoms): 1,119 to 1,519 s each on 16 vCPUs (AMD EPYC, Intel Xeon).", "r²SCAN+rVV10 relaxations of a coverage's candidates in our DFT code, with other functionals' single points (98 atoms): 954 s on 16 vCPUs (Intel Xeon).", "relaxations with a learned potential, and not DFT, 2 runs (98 atoms): 1 s each on one shared H100.", "r²SCAN+rVV10 relaxations of the surfaces that products leave behind, in our DFT code, with other functionals' single points (94 atoms): 178 s on 16 vCPUs (AMD EPYC)."]}